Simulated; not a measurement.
{"formula": "Mg4NiSn", "space_group": "Immm", "property": "Bader charges", "method": {"name": "r²SCAN, with Bader's analysis of the density", "program": "our DFT code", "known_error": "In our tests on over 100 crystals, our DFT code's and VASP's mean charges of an element differed by 0.01 e in the median, and by about 0.3 e at most, in perchlorates, where our DFT code's match a calculation with all the electrons."}, "notes": ["A Bader charge is not an oxidation state: in a salt it's usually smaller, and in an alloy it also counts how the atoms share the space.", "Our own script averages the atoms' charges, and gives any maximum of the density on a bond between two like atoms of a non-metal or metalloid to those atoms.", "Electrons between the atoms, as in an electride, count as an atom's unless the density has a maximum there.", "The values leave out spin–orbit coupling."], "structure": {"cell": {"a": 5.058, "b": 7.122, "c": 13.59}, "sites": [["Mg", "4g", 0, 0.2893, 0], ["Mg", "4i", 0, 0, 0.1667], ["Mg", "8l", 0, 0.2607, 0.3714], ["Ni", "4e", 0.2791, 0, 0], ["Sn", "4j", 0.5, 0, 0.3148]], "relaxed_in": "r²SCAN", "starting_structure": "a calculated one from the Alexandria database"}, "values": {"mean_charges_e": {"Mg": 1.45, "Ni": -2.91, "Sn": -2.89}, "mean_basin_volumes_Å3": {"Mg": 8.0, "Ni": 34.8, "Sn": 55.5}}, "ground_state": {"method": "r²SCAN", "program": "our DFT code", "energy_above_hull_meV_per_atom": 41, "magnetic_order": "none"}, "run_times": {"this_property": ["Our DFT code, r²SCAN single point with Bader charges (12 atoms, 360 k-points): 12 s on 16 vCPUs (AMD EPYC)."]}}